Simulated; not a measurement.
{"series": "Permittivity and gap: perovskite BaZrO₃ with 2 M for Zr and 1 Ba vacancy in 8 formula units, in the lowest arrangement found, stress-free", "what_changes": "M", "about": "These values are gathered from the members' own records, and the series may have further members that aren't given here. A pair of members is compared in the methods that have both. The methods disagree on it if two put it in opposite orders, each by more than any stated margin, and it's otherwise too close to tell if one is within that margin. Signs are counted likewise. A percentage is null where the mean size is within the margin. Agreement between methods doesn't show that they're right.", "quantities": [{"quantity": "1000 over the mean static permittivity", "methods_and_checks": ["DFT in VASP at 0 K, in small ordered cells, from structures that the learned potential PET-MAD proposed. Each functional has its own relaxations. A ferroelectric cell's permittivity is that of one frozen domain. So a dopant or strain that makes it more polar can lower it here, and yet raise it at room temperature, by bringing the Curie point nearer. No such permittivity has a check against measurements. Of the checks against measurements that bear on such cells, r²SCAN+rVV10 passed 2 and missed 1, as the members' records say. It missed the check of changes with doping and alloying. A doped cell is one arrangement in one shape of cell, either of which can decide the sign of a change."], "members": [{"member": "Nb", "r²SCAN+rVV10": 13.0, "PBEsol": 10.2, "LDA": 12.9}, {"member": "Ta", "r²SCAN+rVV10": 18.9, "PBEsol": 15.0, "LDA": 16.8}], "agreement": {"margin": 0.4, "all methods": {"on_each_member's_sign": {"agree": 2, "disagree": 0}, "on_each_pair's_order": {"agree": 1, "disagree": 0}}, "PBEsol against r²SCAN+rVV10": {"on_each_member's_sign": {"agree": 2, "disagree": 0}, "on_each_pair's_order": {"agree": 1, "disagree": 0}, "mean_difference": -3.35, "mean_absolute_difference_as_percent_of_the_mean_size": 21.0, "mean_absolute_difference_in_changes_between_members_as_percent_of_their_mean_size": 18.6}, "LDA against r²SCAN+rVV10": {"on_each_member's_sign": {"agree": 2, "disagree": 0}, "on_each_pair's_order": {"agree": 1, "disagree": 0}, "mean_difference": -1.1, "mean_absolute_difference_as_percent_of_the_mean_size": 6.9, "mean_absolute_difference_in_changes_between_members_as_percent_of_their_mean_size": 33.9}}}, {"quantity": "the permittivity between fields of ±1 MV/cm along the most polarisable axis", "methods_and_checks": ["DFT in VASP at 0 K, in small ordered cells, from structures that the learned potential PET-MAD proposed. Each functional has its own relaxations. For such cells it has no check against measurements. A doped cell is one arrangement in one shape of cell, either of which can decide the sign of a change."], "members": [{"member": "Nb", "r²SCAN+rVV10": 73.0, "PBEsol": 89.2, "LDA": 74.3}, {"member": "Ta", "r²SCAN+rVV10": 52.1, "PBEsol": 65.0, "LDA": 58.6}], "agreement": {"margin": 2.2, "all methods": {"on_each_member's_sign": {"agree": 2, "disagree": 0}, "on_each_pair's_order": {"agree": 1, "disagree": 0}}, "PBEsol against r²SCAN+rVV10": {"on_each_member's_sign": {"agree": 2, "disagree": 0}, "on_each_pair's_order": {"agree": 1, "disagree": 0}, "mean_difference": 14.6, "mean_absolute_difference_as_percent_of_the_mean_size": 23.3, "mean_absolute_difference_in_changes_between_members_as_percent_of_their_mean_size": 15.8}, "LDA against r²SCAN+rVV10": {"on_each_member's_sign": {"agree": 2, "disagree": 0}, "on_each_pair's_order": {"agree": 1, "disagree": 0}, "mean_difference": 3.9, "mean_absolute_difference_as_percent_of_the_mean_size": 6.2, "mean_absolute_difference_in_changes_between_members_as_percent_of_their_mean_size": 24.9}}}, {"quantity": "the gap, in eV", "methods_and_checks": ["DFT in VASP at 0 K, in small ordered cells, from structures that the learned potential PET-MAD proposed. Each functional has its own relaxations, but for the hybrids and any G₀W₀, which are on the r²SCAN+rVV10 structures. Of the checks against measurements that bear on such cells, HSE06 passed 1 and missed none, as the members' records say. A doped cell is one arrangement in one shape of cell, either of which can decide the sign of a change."], "members": [{"member": "Nb", "r²SCAN+rVV10": 3.21, "PBEsol": 2.72, "LDA": 2.73, "HSE06": 4.21, "dielectric-dependent hybrid": 4.47}, {"member": "Ta", "r²SCAN+rVV10": 3.5, "PBEsol": 2.96, "LDA": 2.97, "HSE06": 4.5, "dielectric-dependent hybrid": 4.81}], "agreement": {"margin": 0.02, "all methods": {"on_each_member's_sign": {"agree": 2, "disagree": 0}, "on_each_pair's_order": {"agree": 1, "disagree": 0}}, "PBEsol against r²SCAN+rVV10": {"on_each_member's_sign": {"agree": 2, "disagree": 0}, "on_each_pair's_order": {"agree": 1, "disagree": 0}, "mean_difference": -0.515, "mean_absolute_difference_as_percent_of_the_mean_size": 15.4, "mean_absolute_difference_in_changes_between_members_as_percent_of_their_mean_size": 17.2}, "LDA against r²SCAN+rVV10": {"on_each_member's_sign": {"agree": 2, "disagree": 0}, "on_each_pair's_order": {"agree": 1, "disagree": 0}, "mean_difference": -0.505, "mean_absolute_difference_as_percent_of_the_mean_size": 15.1, "mean_absolute_difference_in_changes_between_members_as_percent_of_their_mean_size": 17.2}, "HSE06 against r²SCAN+rVV10": {"on_each_member's_sign": {"agree": 2, "disagree": 0}, "on_each_pair's_order": {"agree": 1, "disagree": 0}, "mean_difference": 1.0, "mean_absolute_difference_as_percent_of_the_mean_size": 29.8, "mean_absolute_difference_in_changes_between_members_as_percent_of_their_mean_size": 0.0}, "dielectric-dependent hybrid against r²SCAN+rVV10": {"on_each_member's_sign": {"agree": 2, "disagree": 0}, "on_each_pair's_order": {"agree": 1, "disagree": 0}, "mean_difference": 1.28, "mean_absolute_difference_as_percent_of_the_mean_size": 38.3, "mean_absolute_difference_in_changes_between_members_as_percent_of_their_mean_size": 17.2}}}]}